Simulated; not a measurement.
{"series": "AlH(CH3)2F* + TiF3* → Ti(CH3)F3* + AlH(CH3)F*, on the clean faces of conductors", "what_changes": "the face", "about": "These values are gathered from the members' own records, and the series may have further members that aren't given here. A pair of members is compared in the methods that have both. The methods disagree on it if two put it in opposite orders, each by more than any stated margin, and it's otherwise too close to tell if one is within that margin. Signs are counted likewise. A percentage is null where the mean size is within the margin. Agreement between methods doesn't show that they're right.", "quantities": [{"quantity": "the reaction's energy, in eV", "methods_and_checks": ["Plane-wave PAW DFT. rev-vdW-DF2 made the structures and vibrations, from starts that learned potentials proposed, and r²SCAN+rVV10, optB88-vdW and RPBE are single points on those structures. optB88-vdW is close kin to rev-vdW-DF2, so their agreement shows little, and RPBE has no dispersion, so it binds large fragments too weakly. A star marks what is adsorbed. Each fragment is alone in its cell on a clean face, where a film that grows is crowded and rough. Energies are electronic, with no zero-point energy unless they say so. Against 9 binding energies of H, O and small molecules on Ru, Rh and Ir, derived from measurements, the mean absolute error was 0.33 eV (29% of the mean size) in rev-vdW-DF2, 0.49 (43%) in r²SCAN+rVV10, 0.33 (29%) in optB88-vdW and 0.29 (25%) in RPBE. In rev-vdW-DF2, all of them were too strong. RPBE's error is mostly that of NH₃ and two alkanes, which it binds too weakly or not at all. In rev-vdW-DF2, 7 differences between them of over 0.2 eV (0.61 on average) were 25% off, and 100% had the right sign. So rev-vdW-DF2 missed our pass mark (0.2 eV and 25%, with differences under 50% off and 85% right in sign). Trends between faces are barely tested. No measured case had a halogen, a precursor or a large ligand, or was on Mo or a compound. In all 26 whole reactions that were checked against tabulated enthalpies (of metal halides, carbonyls and RuO₄), all four methods put the way from the gaseous precursor to the film too far uphill, by a mean 1.6 to 1.9 eV a molecule (47% to 57% of the mean size). Their spread doesn't show this error, and how it's shared among the steps is unknown."], "members": [{"member": "Al₃Ti(110)", "note": "TiF3* has a moment in r²SCAN+rVV10 that differs from rev-vdW-DF2's by over 2 μB, so that energy may include the slab's own magnetism.", "rev-vdW-DF2": -0.68, "r²SCAN+rVV10": -0.71, "optB88-vdW": -0.54, "RPBE": -0.36}, {"member": "γ-TiAl(110)", "note": "TiF3* has a moment, but r²SCAN+rVV10 would make the whole slab a magnet. So that method ran without spin, and its energy includes rev-vdW-DF2's change with spin, of -0.01 eV. TiF3* has a moment in RPBE that differs from rev-vdW-DF2's by over 2 μB, so that energy may include the slab's own magnetism.", "rev-vdW-DF2": -0.7, "r²SCAN+rVV10": -0.9, "optB88-vdW": -0.54, "RPBE": -0.29}], "agreement": {"margin": 0.05, "all methods but RPBE": {"on_each_member's_sign": {"agree": 2, "disagree": 0}, "on_each_pair's_order": {"agree": 0, "disagree": 0, "too_close_to_tell": 1}}, "all methods": {"on_each_member's_sign": {"agree": 2, "disagree": 0}, "on_each_pair's_order": {"agree": 0, "disagree": 1}}, "r²SCAN+rVV10 against rev-vdW-DF2": {"on_each_member's_sign": {"agree": 2, "disagree": 0}, "on_each_pair's_order": {"agree": 0, "disagree": 0, "too_close_to_tell": 1}, "mean_difference": -0.115, "mean_absolute_difference_as_percent_of_the_mean_size": 16.7, "mean_absolute_difference_in_changes_between_members_as_percent_of_their_mean_size": null}, "optB88-vdW against rev-vdW-DF2": {"on_each_member's_sign": {"agree": 2, "disagree": 0}, "on_each_pair's_order": {"agree": 0, "disagree": 0, "too_close_to_tell": 1}, "mean_difference": 0.15, "mean_absolute_difference_as_percent_of_the_mean_size": 21.7, "mean_absolute_difference_in_changes_between_members_as_percent_of_their_mean_size": null}, "RPBE against rev-vdW-DF2": {"on_each_member's_sign": {"agree": 2, "disagree": 0}, "on_each_pair's_order": {"agree": 0, "disagree": 0, "too_close_to_tell": 1}, "mean_difference": 0.365, "mean_absolute_difference_as_percent_of_the_mean_size": 52.9, "mean_absolute_difference_in_changes_between_members_as_percent_of_their_mean_size": null}}}, {"quantity": "the barrier, as the rise from the reactants to the highest of them, the top and the products, in eV", "methods_and_checks": ["Plane-wave PAW DFT. rev-vdW-DF2 made the structures and vibrations, from starts that learned potentials proposed, and r²SCAN+rVV10, optB88-vdW and RPBE are single points on those structures. optB88-vdW is close kin to rev-vdW-DF2, so their agreement shows little, and RPBE has no dispersion, so it binds large fragments too weakly. A star marks what is adsorbed. Each fragment is alone in its cell on a clean face, where a film that grows is crowded and rough. Energies are electronic, with no zero-point energy unless they say so. Against 15 barriers of small molecules on Ru, Rh, Ir and NiAl, derived from measurements (three are those of functionals that match molecular beams, one of them RPBE), the mean absolute error was 0.41 eV (46% of the mean size) in rev-vdW-DF2, 0.50 (55%) in r²SCAN+rVV10, 0.35 (39%) in optB88-vdW and 0.16 (18%) in RPBE. On average rev-vdW-DF2 put the 7 from the gas 0.56 eV (77%) too low, the 5 splittings on the surface 0.29 eV (31%) too low and the 3 recombinations 0.28 eV (22%) too high. In rev-vdW-DF2, 29 differences between them of over 0.2 eV (0.87 on average) were 58% off, and 86% had the right sign. So rev-vdW-DF2 missed our pass mark (0.2 eV and 25%, with differences under 50% off and 85% right in sign). RPBE met it. Trends between faces are barely tested. No measured case had a halogen, a precursor or a large ligand, or was on Mo or a silicide. In all 26 whole reactions that were checked against tabulated enthalpies (of metal halides, carbonyls and RuO₄), all four methods put the way from the gaseous precursor to the film too far uphill, by a mean 1.6 to 1.9 eV a molecule (47% to 57% of the mean size). Their spread doesn't show this error, and how it's shared among the steps is unknown."], "members": [{"member": "Al₃Ti(110)", "note": "TiF3* has a moment in r²SCAN+rVV10 that differs from rev-vdW-DF2's by over 2 μB, so that energy may include the slab's own magnetism.", "rev-vdW-DF2": 0.31, "r²SCAN+rVV10": 0.32, "optB88-vdW": 0.46, "RPBE": 0.76}, {"member": "γ-TiAl(110)", "note": "TiF3* has a moment, but r²SCAN+rVV10 would make the whole slab a magnet. So that method ran without spin, and its energy includes rev-vdW-DF2's change with spin, of -0.01 eV. TiF3* has a moment in RPBE that differs from rev-vdW-DF2's by over 2 μB, so that energy may include the slab's own magnetism. ", "rev-vdW-DF2": 0.36, "r²SCAN+rVV10": 0.2, "optB88-vdW": 0.49, "RPBE": 0.88}], "agreement": {"margin": 0.05, "all methods but RPBE": {"on_each_member's_sign": {"agree": 2, "disagree": 0}, "on_each_pair's_order": {"agree": 0, "disagree": 0, "too_close_to_tell": 1}}, "all methods": {"on_each_member's_sign": {"agree": 2, "disagree": 0}, "on_each_pair's_order": {"agree": 0, "disagree": 1}}, "r²SCAN+rVV10 against rev-vdW-DF2": {"on_each_member's_sign": {"agree": 2, "disagree": 0}, "on_each_pair's_order": {"agree": 0, "disagree": 0, "too_close_to_tell": 1}, "mean_difference": -0.075, "mean_absolute_difference_as_percent_of_the_mean_size": 25.4, "mean_absolute_difference_in_changes_between_members_as_percent_of_their_mean_size": null}, "optB88-vdW against rev-vdW-DF2": {"on_each_member's_sign": {"agree": 2, "disagree": 0}, "on_each_pair's_order": {"agree": 0, "disagree": 0, "too_close_to_tell": 1}, "mean_difference": 0.14, "mean_absolute_difference_as_percent_of_the_mean_size": 41.8, "mean_absolute_difference_in_changes_between_members_as_percent_of_their_mean_size": null}, "RPBE against rev-vdW-DF2": {"on_each_member's_sign": {"agree": 2, "disagree": 0}, "on_each_pair's_order": {"agree": 0, "disagree": 0, "too_close_to_tell": 1}, "mean_difference": 0.485, "mean_absolute_difference_as_percent_of_the_mean_size": 144.8, "mean_absolute_difference_in_changes_between_members_as_percent_of_their_mean_size": null}}}]}